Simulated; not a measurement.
{"formula": "NbAl3", "space_group": "I4/mmm", "property": "a structure, formation energy and energy above competing phases from up to four learned potentials", "method": {"name": "a look by learned potentials, starting from the crystal as relaxed in r²SCAN", "program": "UPET 0.3.1; MACE 0.3.16; ASE 3.30", "run_in": "the learned potential PET-MAD", "as_run": ["Learned potentials relaxed the crystal again, with its symmetry kept, so the structure and all values here come from their relaxations and not from DFT's. They give no moments and no gap. This is PET-MAD's structure."], "in_general": "Up to four learned potentials, and not DFT, relax the crystal, its elements and its likeliest competing phases: PET-MAD 1.6 and PET-OMATPES, which learned r²SCAN, and PET-OMat and MACE-MPA-0, which learned PBE. The first that suits it gives the values. None has dispersion or tells magnetic orders apart. For nine in ten dense, nonmagnetic crystals, volume was within 1% of r²SCAN's, and energy above competing phases within 25 meV per atom. ASE relaxes each structure, and our own scripts compare their energies. A gas is taken as a solid, with a fixed correction to r²SCAN's gas in the potentials that learned that functional."}, "notes": ["potential | learned from | space group | volume (Å³ per atom) | formation energy (eV per atom) | height above the lowest mixture (meV per atom)", "Fixed settings of the potentials' relaxations of a crystal and its competing phases, unless a run says otherwise: BFGS moves the atoms and the cell together, in steps of up to 0.15 Å, until the forces are under 0.003 eV/Å or ten energies in a row lie within 0.04 meV per atom. It stops after 300 steps, or fewer in a cell of over 20 atoms, and has then settled only if its energy moved by under 2 meV per atom in the last fifth of those steps."], "values": {"volume_in_a_learned_potential_at_its_own_relaxed_structure_in_Å³_per_atom": 15.76, "formation_energy_in_a_learned_potential_at_its_own_relaxed_structures_in_eV_per_atom": -0.472, "energy_above_competing_phases_in_a_learned_potential_at_its_own_relaxed_structures_in_meV_per_atom": -70}, "structure": {"cell": {"a": 3.834, "c": 8.578}, "sites": [["Nb", "2a", 0, 0, 0], ["Al", "2b", 0, 0, 0.5], ["Al", "4d", 0, 0.5, 0.25]], "relaxed_in": "r²SCAN", "starting_structure": "a calculated one from the Materials Project"}, "notes_on_the_results": {"notes": ["Learned potentials relaxed the crystal again, with its symmetry kept, so the structure and all values here come from their relaxations and not from DFT's. They give no moments and no gap. This is PET-MAD's structure.", "Relaxed NbAl₃: space group I4/mmm, 4 atoms in the primitive cell, 15.76 Å³ per atom, 4.58 g/cm³", "{\"group\": \"I4/mmm\", \"cell\": {\"a\": 3.838, \"c\": 8.559}, \"sites\": [[\"Nb\", \"2a\", 0, 0, 0], [\"Al\", \"2b\", 0, 0, 0.5], [\"Al\", \"4d\", 0, 0.5, 0.25]]}", "Neighbours: Nb has 12 Al (4 at 2.71 and 8 at 2.87 Å) [cuboctahedron]. Al1 has 4 Nb at 2.71 Å and 8 Al at 2.87 Å [cuboctahedron]. Al2 has 8 Al (4 at 2.71 and 4 at 2.87 Å) and 4 Nb at 2.87 Å [cuboctahedron]. The shortest Nb–Nb distance is 3.84 Å.", "PET-MAD | r²SCAN | I4/mmm | 15.76 | −0.472 | −70", "PET-OMATPES | r²SCAN | I4/mmm | 15.79 | −0.482 | −72", "PET-OMat | PBE | I4/mmm | 16.03 | −0.420 | −65", "MACE-MPA-0 | PBE | I4/mmm | 15.47 | −0.439 | −73", "Each potential's energies are on its own scale. It relaxed the elements too, and the listed phases that were likeliest to compete: 2 compounds of other formulas. In PET-MAD the energy above these competing phases is −70 meV per atom, which is the height above the mixture.", "In PET-MAD, PET-OMATPES and PET-OMat, the lowest mixture is 90% Nb₅Al₁₃ (structure by analogy, space group Cmmm) and 10% elemental Al (space group Fm-3m), by atoms. In MACE-MPA-0, it is 86% Nb₅Al₁₃ (structure by analogy, space group Cmmm) and 14% NbAl₁₂ (from OQMD, space group Im-3), by atoms.", "Relaxing the crystal took 2 steps in PET-MAD, 4 steps in PET-OMATPES (from PET-MAD's result), 6 steps in PET-OMat and 5 steps in MACE-MPA-0."]}, "run_times": {"this_calculation": ["The learned potentials MACE-MPA-0, PET-MAD, PET-OMat and PET-OMATPES, relaxation in each, 7 runs: from 15 s (4 atoms) to 33 s (18 atoms) on 4 vCPUs, summing to 2.8 min."]}}